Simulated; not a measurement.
{"formula": "Co8O2(AsO6)(AsO4)2", "space_group": "C2/m", "property": "band gap and magnetic moments under pressure", "method": {"name": "r²SCAN+U (U = 2.3 eV on Co), from cells of slightly less and more volume with the shape and atoms relaxed, at 0 K", "program": "dft", "known_error": "In our tests of r²SCAN on nine mostly stiff crystals without moments, the gap's dE/d ln V was on average 1.0 eV from the measured one and its dE/dP 7 meV per GPa, though a soft crystal's error per GPa can be many times that, and those tests say nothing of a magnet's slopes."}, "notes": ["The remaining notes are on the crystal's structure and ground state.", "In our tests on oxides, the gap in r²SCAN with a U missed measured ones by 0.5 eV on average, and was about as often too wide as too narrow.", "r²SCAN+U can choose the wrong magnetic order, or give one to a crystal that really has none."], "caution": "The crystal's structure or ground state is in some doubt; see the notes after the results.", "structure": {"cell": {"a": 10.475, "b": 6.066, "c": 9.877, "beta": 111.35}, "sites": [["Co", "4e", 0.25, 0.25, 0], ["Co", "4i", 0.2518, 0, 0.2666], ["Co", "8j", 0.006, 0.2616, 0.2552], ["As", "2a", 0, 0, 0], ["As", "4i", 0.1887, 0, 0.5779], ["O", "4i", 0.1086, 0, 0.8887], ["O", "4i", 0.1251, 0, 0.3901], ["O", "4i", 0.3618, 0, 0.6287], ["O", "4i", 0.3681, 0, 0.1391], ["O", "8j", 0.1128, 0.2071, 0.1198], ["O", "8j", 0.1322, 0.2306, 0.6333]], "relaxed_in": "r²SCAN+U (U = 2.3 eV on Co)", "starting_structure": "a calculated one from the Materials Project"}, "values": {"gap_slope_with_pressure_meV_per_GPa": null, "gap_slope_with_log_volume_eV": null, "least_direct_gap_slope_with_log_volume_eV": null, "log_moment_slope_with_log_volume": 0.13, "hydrostatic_bulk_modulus_GPa": 135}, "ground_state": {"method": "r²SCAN+U", "program": "dft", "energy_above_hull_meV_per_atom": 48, "band_gap_eV": 0.06, "magnetic_order": "antiferromagnetic", "kind_of_order_is_decided_in_this_method": false}, "notes_on_the_results": {"notes": ["With 1% less and more volume (steps of 0.01 in ln V), and the shape and atoms relaxed, in the same magnetic order, the pressure changes by +1.38 and −1.32 GPa, which is a bulk modulus of 135 GPa. Each 1% of volume changes a by 0.32%, b by 0.38% and c by 0.32%, and the angles too.", "The r²SCAN+U gap falls under 0.05 eV, which counts as none, when squeezed, so no slope is given. From the squeezed cell to the stretched one, the conduction bands begin 0.040, 0.057 and 0.074 eV above the top of the valence bands.", "The integral of the spin density's size, which is 0.85 μB per atom, changes by −0.13% when squeezed and by +0.13% when stretched, so d ln m/d ln V is 0.13.", "The remaining notes are on the crystal's structure and ground state.", "The magnetic order is undecided, since the lowest states are too close to rank with confidence."]}, "run_times": {"this_property": ["r²SCAN+U relaxation in a fixed cell, 7 runs (54 atoms, 192 k-points, spin-polarised): from 3.6 min (1 step) to 12 min (3 steps) on 16 vCPUs, summing to 42 min.", "r²SCAN+U single point with band energies, 3 runs (54 atoms, 192 k-points, bands at 137 k-points, spin-polarised): 3.6 to 5.9 min each on 16 vCPUs, summing to 14 min.", "Together these used 15 vCPU-hours."]}}